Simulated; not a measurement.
{"formula": "KBrF4", "space_group": "I4/mcm", "property": "Seebeck coefficient against doping and temperature", "of": {"carriers": "holes"}, "method": {"name": "Boltzmann equation at a constant relaxation time, on HSE06's bands with spin–orbit coupling, as our own script fitted them to its levels and r²SCAN's", "program": "The DFT code and BoltzTraP2 26.3.1", "known_error": "In our only tests with gaps over 1 eV in r²SCAN, on three oxides and TiCoSb, whose gaps reach 2.2 eV, it fell short of all 14 measured coefficients, typically by a third."}, "notes": ["BoltzTraP2 interpolated the bands from 43 k-points that symmetry leaves distinct, and misses further points near the edges by about 1 meV.", "Each mass is that of one parabolic band with as many holes and the same conductivity or Seebeck coefficient.", "The values without an axis are for grains of all orientations side by side.", "While one sign of carrier conducts, the coefficient depends on how the relaxation time changes with energy, and not on its length. The second set of values has scattering in proportion to the density of states, which in doped crystals missed measurements by more, nearly always falling short, and sometimes had the wrong sign.", "Doping only moves the Fermi level in the static crystal's bands, which is crude at 10²¹ per cm³. Phonon drag and polarons are left out, and whether the crystal can be so doped or so heated isn't calculated.", "The remaining notes are on the crystal's structure and ground state.", "The gap of a halide in r²SCAN is typically 25 to 35% too narrow, by our tests."], "caution": "Some of these results are doubtful; see the notes after them.", "structure": {"cell": {"a": 6.17, "c": 11.058}, "sites": [["K", "4a", 0, 0, 0.25], ["Br", "4d", 0, 0.5, 0], ["F", "16l", 0.1551, 0.6551, 0.1226]], "relaxed_in": "r²SCAN", "starting_structure": "a measured one from the Crystallography Open Database"}, "values": {"net_doping_per_cm3": [1e+18, 1e+19, 1e+20, 1e+21], "seebeck_coefficient_microvolt_per_K": {"300 K": [850, 651, 453, 251], "600 K": [852, 654, 455, 252], "900 K": [852, 653, 454, 252]}, "seebeck_coefficient_with_scattering_by_density_of_states_microvolt_per_K": {"300 K": [862, 664, 465, 265], "600 K": [870, 671, 472, 271], "900 K": [872, 674, 475, 273]}, "seebeck_coefficient_by_axis_microvolt_per_K": {"a": {"300 K": [860, 661, 462, 260], "600 K": [856, 658, 459, 257], "900 K": [854, 656, 457, 255]}, "c": {"300 K": [841, 642, 444, 242], "600 K": [848, 649, 450, 248], "900 K": [849, 650, 451, 249]}}, "conductivity_over_relaxation_time_1e18_per_ohm_m_s": {"300 K": [0.00026, 0.0026, 0.026, 0.25], "600 K": [0.00014, 0.0014, 0.014, 0.13], "900 K": [9.4e-05, 0.00094, 0.0094, 0.09]}, "conductivity_over_relaxation_time_by_axis_1e18_per_ohm_m_s": {"a": {"300 K": [0.00019, 0.0019, 0.019, 0.18], "600 K": [0.00011, 0.001, 0.01, 0.1], "900 K": [7.3e-05, 0.00073, 0.0072, 0.069]}, "c": {"300 K": [0.00041, 0.0041, 0.04, 0.38], "600 K": [0.00021, 0.0021, 0.02, 0.19], "900 K": [0.00014, 0.0014, 0.014, 0.13]}}, "fermi_level_below_the_valence_band_top_eV": {"300 K": [-0.23, -0.17, -0.11, -0.05], "600 K": [-0.48, -0.36, -0.25, -0.12], "900 K": [-0.74, -0.56, -0.38, -0.2]}, "conductivity_mass_in_electron_masses": {"300 K": [110, 110, 110, 110], "600 K": [200, 200, 200, 210], "900 K": [300, 300, 300, 310]}, "seebeck_mass_in_electron_masses": {"300 K": [16, 16, 16, 15], "600 K": [8.0, 8.0, 8.0, 7.5], "900 K": [5.3, 5.3, 5.3, 5.0]}, "highest_power_factor_over_relaxation_time_1e10_W_per_m_K2_s": {"300 K": 1.6, "600 K": 0.84, "900 K": 0.57}, "doping_at_that_power_factor_per_cm3": {"300 K": 1e+21, "600 K": 1e+21, "900 K": 1e+21}, "seebeck_coefficient_at_that_power_factor_microvolt_per_K": {"300 K": 251, "600 K": 252, "900 K": 252}, "gap_of_these_bands_eV": 5.09}, "ground_state": {"method": "r²SCAN", "program": "dft", "energy_above_hull_meV_per_atom": 0, "magnetic_order": "none"}, "notes_on_the_results": {"notes": ["The holes are so heavy that they may hop rather than move in bands, which the calculation assumes.", "The bands are r²SCAN's, corrected by a fit to HSE06's own levels at 46 k-points. Near the edges the fit misses a point that is left out of it by about 2 meV, on average.", "The bands have a gap of 5.09 eV, against a gap of 3.77 eV in r²SCAN with spin–orbit coupling.", "Within 0.3 eV of their top, the valence bands have maxima at Γ (one valley, shared by 2 bands).", "The highest power factor is sought among the dopings of 10¹⁷ to 10²¹ per cm³ that give the coefficient the carriers' own sign, and leave the Fermi level within 0.5 eV of the gap. At 300, 600 and 900 K it is still rising at one of those limits.", "The remaining notes are on the crystal's structure and ground state.", "Learned potentials relaxed some other structures of this formula and put them higher, and DFT didn't calculate them, so one may still be lower."]}, "run_times": {"this_property": ["r²SCAN+SOC single point with band energies, 3 runs (12 atoms, 75 k-points): from 9 s (bands at 5 k-points) to 25 s (bands at 56 k-points) on 16 vCPUs (Intel Xeon), summing to 45 s.", "Gaussian-process model of a hybrid's correction to the bands, 3 runs: 1 s each on 4 vCPUs (AMD EPYC), summing to 3 s.", "HSE06+SOC single point with band energies, 2 runs (12 atoms, 16 k-points, light settings): 47 s (bands at 13 k-points) and 1.9 min (bands at 28 k-points) on 16 vCPUs (Intel Xeon).", "BoltzTraP2, band interpolation and Boltzmann transport (12 atoms, 8 bands, 43 irreducible k-points): 4 s on 4 vCPUs (AMD EPYC).", "BoltzTraP2, band interpolation and search for valleys (12 atoms, 8 bands, 43 irreducible k-points): 2 s on 4 vCPUs (AMD EPYC).", "Together these used 56 vCPU-minutes."]}}